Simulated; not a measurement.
{"formula": "Ba2CrF6", "space_group": "Cmce", "property": "magnetocrystalline anisotropy and orbital moments", "method": {"name": "r²SCAN with spin–orbit coupling, in the projected form, by second variation, without the spins' canting", "program": "dft", "known_error": "Our tests hardly cover such a crystal, and so don't give its error. r²SCAN has no unique form for spins that can tilt. On 60 random magnets with small cells, in the DFT code but with older PAW data and coarser k-meshes, the spin–orbit part in its multicollinear form, which we trust less, differed from the projected form's by a median of 21%, and had the other sign for 6."}, "notes": ["These values belong to the calculated collinear order, which may well not be the real one, and another order would have others.", "The anisotropy field is 2K/M, the magnetic hardness is √(K/μ₀M²), and the bound on the energy product is for a coercivity as large as that field.", "The anisotropy is for 0 K, and includes the dipolar energy. We haven't tested the orbital moments against measurements.", "An element's sites are numbered as they come in the structure.", "The remaining notes are on the crystal's structure and ground state.", "In our tests on five chlorides and bromides, the gap in r²SCAN with a U was up to 1.5 eV too narrow. We have tested no fluoride, whose gap may be several eV too narrow.", "r²SCAN+U can choose the wrong magnetic order, or give one to a crystal that really has none."], "caution": "Some of these results are doubtful; see the notes after them.", "values": {"anisotropy_constant_MJ_per_m3": 0.27, "anisotropy_energy_meV_per_magnetic_atom": 0.24, "easy_axis": "c", "hard_axis": "a", "direction_is_clear_of_the_known_error": null, "anisotropy_field_T": 2.0, "magnetic_hardness_parameter": 1.76, "bound_on_the_energy_product_kJ_per_m3": 22, "spin_magnetisation_T": 0.33, "orbital_moments_μB": {"spins along c": {"Cr": -0.027}, "spins along b": {"Cr": -0.014}}}, "structure": {"cell": {"a": 15.962, "b": 5.915, "c": 5.991}, "sites": [["Ba", "8d", 0.3468, 0, 0], ["Cr", "4a", 0, 0, 0], ["F", "8d", 0.1224, 0, 0], ["F", "8e", 0.25, 0.2481, 0.25], ["F", "8f", 0, 0.199, 0.6483]], "relaxed_in": "r²SCAN+U (U = 1 eV on Cr)", "starting_structure": "a calculated one from the Alexandria database"}, "ground_state": {"method": "r²SCAN+U", "program": "dft", "energy_above_hull_meV_per_atom": 34, "magnetic_order": "ferromagnetic", "kind_of_order_is_decided_in_this_method": false}, "notes_on_the_results": {"notes": ["These values may be far off, even in sign, since it is an insulator whose Cr has 4 of one spin's d orbitals, and none of the other's, over 80% full.", "Spin–orbit coupling is added to the collinear state by second variation. In r²SCAN the spin moments within atomic spheres are Cr 3.04, F3 0.04 μB. This calculation leaves out the U, so its moments and gap differ from the ground state's. Without spin–orbit coupling, and on a rough k-mesh, the gap is about 2.1 eV.", "The easiest direction comes out as c. Spins along b cost 0.236 meV per magnetic atom more, and along a, the hardest, 0.379. The barrier between the first two is K = 0.268 MJ/m³. In our tests on insulators semilocal functionals have missed by as much as this K, so which direction is easiest is in some doubt.", "In meV per magnetic atom, the energy along b less that along c is made of +0.239 from spin–orbit coupling in second variation and −0.003 from the dipolar fields between the atoms (without a sample's shape). Half the change in each element's spin–orbit energy is Ba +0.003, Cr +0.245, F −0.007. That splits what two elements cause together equally between them, and would add up to the first part if second order were exact.", "Orbital moments are means over a site's atoms, projected on orthogonalised (Löwdin) atomic orbitals, in second variation, and positive where parallel to the atom's spin.", "The dipolar part is summed over the spin density of the run without spin–orbit coupling. It leaves out each atom's field on itself, taking an atom to be all the points that lie nearest to it. With touching spheres as the atoms, it would be +0.016 meV per magnetic atom, in place of −0.003.", "In its projected form, r²SCAN sees the spin density only along the direction that is being tested, so a tilt of the spins away from that direction has no exchange field. Symmetry lets the spins cant when they lie along some of these directions. The projected form leaves out the energy of that canting, which can exceed the whole anisotropy, and reverse its sign. Second variation in the multicollinear form, which includes canting but can also give an ion a false anisotropy, above all one of spin ½, would make the whole energy along b less that along c +0.201 meV per magnetic atom, in place of +0.236.", "The finest k-mesh has 288 points, with a smearing of 0.05 eV. The directions are compared by their free energies at that smearing. The PAW data and the cutoff, of 627 eV, are the defaults of the DFT code.", "The remaining notes are on the crystal's structure and ground state.", "The lowest calculated mixture of competing phases rests on the fitted energy of Cr, with which that metal's compounds are usually off by 0.1 eV for each of its atoms, and seldom by over 0.3. Alloys and other metal-rich compounds of Cr are left out in r²SCAN+U, and one of them might lower the mixture.", "The magnetic order is undecided, since the lowest states are too close to rank with confidence."]}, "run_times": {"this_property": ["r²SCAN single point (18 atoms, 36 k-points, spin-polarised): 20 s on 4 vCPUs (Intel Xeon).", "NumPy and SciPy, dipolar sum over the spin density: 19 s on 4 vCPUs (Intel Xeon).", "r²SCAN single point with force-theorem magnetic anisotropy, continued from the converged state, 3 runs (18 atoms, 36 k-points, spin-polarised): from 50 s to 3.4 min (288-point k-mesh for the non-self-consistent bands) on 4 vCPUs (Intel Xeon), summing to 6.6 min.", "Together these used 29 vCPU-minutes."]}}